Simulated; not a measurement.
{"material": "amorphous Al₀.₆Hf₀.₄O₁.₄₆N₀.₁₆ on 4H-SiC", "family": "amorphous insulators on GaN and silicon carbide", "design": {"channel": "4H-SiC", "host": "Al", "guest": "Hf", "share": 0.4, "nitrogen": 0.1}, "what": "one periodic stack of amorphous Al₀.₆Hf₀.₄O₁.₄₆N₀.₁₆ and 4H-SiC(0001), with two interfaces", "formula": "Al24Hf16C120H24N8O68Si120", "method": "Quenched from the melt with the learned potential PET-MAD, and partly relaxed in r²SCAN with the channel's inner planes held. The barriers use this stack's line-up, HSE06 edges for the channel, and dielectric-dependent PBE0 edges for the vibrating glass. The channel is two mirrored halves, whose backs are capped with hydrogen and face each other across a gap.", "check_against_measurements": {"summary": "Barriers for holes were compared with 18 photoemission values from three groups, mostly of simple oxides on GaN. A change of insulator within one group's values was 0.63 eV off, against 1.03 eV for predicting no change, but among the metal oxides alone it was hardly better than predicting no change. Barriers for electrons failed the same check (1.6 eV off, no better than no change), and oxynitrides, the interface's own dipole and the other properties are unchecked.", "properties": {"barrier for holes": {"bar": "missed, with an error in a change of 0.63 eV, where 0.5 was allowed and predicting no change gives 1.03", "least_change_taken_as_resolved": "0.65 eV"}}, "failed": {"barrier for electrons": "an error in a change of 1.63 eV, against a bar of 0.50 and 1.60 for predicting no change"}}, "known_limit": "Against 12 measured cases on GaN and SiC, ten of this method's conduction edges were within about 0.8 eV, as often high as low. MgO's was about 3 eV too low, and that of an oxide of Al and Ti 1.5 eV too high. So a change in the barrier for electrons between insulators was no better than predicting none.", "caveats": ["By our own rule, a cell is partly crystallised if its cations' strongest Bragg peak is over half a perfect crystal's. Glassy ones have 0.15 to 0.4 of it, and some lie between.", "The hybrid's gaps of these glasses can miss those of real films by about 2 eV either way. Silica's is 9.9 eV against a measured 8.9 (Afanas'ev and Stesmans, 2000), and MgO's barriers on GaN are 2.3 eV for holes and 0.1 for electrons, against a measured 1.2 and 2.8 (Supardan and colleagues, 2019)."], "against_photoemission": "This very pair wasn't compared. In the check's Al₂Hf₂O₇ on 4H-SiC, the insulator's conduction edge over the channel's valence edge is 0.24 eV below one group's measured value, and the barrier for holes is 1.01 eV above one group's measured value. Nitrogen moves the valence edge, and this design may miss by another amount.", "quench_ps": 13.8, "partly_crystallised": false, "strongest_bragg_peak_of_the_cations": 0.294, "barriers_ev": {"electrons": 0.614, "holes": 2.367}, "r2scan_gap_at_one_k_point_ev": 3.132, "largest_force_left_ev_angstrom": 0.126, "structure_from_learned_potential": {"lattice_angstrom": [[9.228, 5.328, 0.0], [-9.228, 5.328, 0.0], [0.0, 0.0, 43.634]], "sites_fractional": [["Si", 0.9963, 0.5004, 0.6274], ["Si", 0.1651, 0.8349, 0.6293], ["Si", 0.9966, 0.0096, 0.6308], ["Si", 0.1668, 0.3368, 0.6285], ["Si", 0.3326, 0.6685, 0.629], ["Si", 0.335, 0.1682, 0.629], ["Si", 0.504, 0.5063, 0.6272], ["Si", 0.6634, 0.8363, 0.6288], ["Si", 0.4971, 0.9959, 0.6275], ["Si", 0.6676, 0.3411, 0.6281], ["Si", 0.8326, 0.6712, 0.6289], ["Si", 0.8284, 0.1707, 0.6254], ["C", 0.1647, 0.6675, 0.614], ["C", 0.332, 0.0005, 0.6141], ["C", 0.1677, 0.1702, 0.6151], ["C", 0.3332, 0.5019, 0.6144], ["C", 0.4971, 0.8323, 0.613], ["C", 0.4997, 0.3364, 0.6141], ["C", 0.6683, 0.6719, 0.6134], ["C", 0.8306, 0.0031, 0.6138], ["C", 0.661, 0.1691, 0.6137], ["C", 0.8334, 0.5046, 0.6132], ["C", 0.9997, 0.8405, 0.6161], ["C", 0.0007, 0.3359, 0.6131], ["Si", 0.1665, 0.667, 0.5707], ["Si", 0.3328, 0.9997, 0.5707], ["Si", 0.1667, 0.1671, 0.5711], ["Si", 0.333, 0.5002, 0.5706], ["Si", 0.4993, 0.8328, 0.5702], ["Si", 0.4999, 0.3336, 0.5705], ["Si", 0.6672, 0.6678, 0.5704], ["Si", 0.8329, 0.9999, 0.5706], ["Si", 0.6652, 0.1669, 0.5702], ["Si", 0.8334, 0.5011, 0.5702], ["Si", 0.9999, 0.835, 0.5715], ["Si", 0.0008, 0.334, 0.57], ["C", 0.1667, 0.5, 0.556], ["C", 0.3333, 0.8333, 0.556], ["C", 0.1667, 1.0, 0.556], ["C", 0.3333, 0.3333, 0.556], ["C", 0.5, 0.6667, 0.556], ["C", 0.5, 0.1667, 0.556], ["C", 0.6667, 0.5, 0.556], ["C", 0.8333, 0.8333, 0.556], ["C", 0.6667, 1.0, 0.556], ["C", 0.8333, 0.3333, 0.556], ["C", 0.0, 0.6667, 0.556], ["C", 0.0, 0.1667, 0.556], ["Si", 0.1667, 0.5, 0.5126], ["Si", 0.3333, 0.8333, 0.5126], ["Si", 0.1667, 1.0, 0.5126], ["Si", 0.3333, 0.3333, 0.5126], ["Si", 0.5, 0.6667, 0.5126], ["Si", 0.5, 0.1667, 0.5126], ["Si", 0.6667, 0.5, 0.5126], ["Si", 0.8333, 0.8333, 0.5126], ["Si", 0.6667, 1.0, 0.5126], ["Si", 0.8333, 0.3333, 0.5126], ["Si", 0.0, 0.6667, 0.5126], ["Si", 0.0, 0.1667, 0.5126], ["C", 0.1667, 0.6667, 0.4982], ["C", 0.3333, 0.0, 0.4982], ["C", 0.1667, 0.1667, 0.4982], ["C", 0.3333, 0.5, 0.4982], ["C", 0.5, 0.8333, 0.4982], ["C", 0.5, 0.3333, 0.4982], ["C", 0.6667, 0.6667, 0.4982], ["C", 0.8333, 0.0, 0.4982], ["C", 0.6667, 0.1667, 0.4982], ["C", 0.8333, 0.5, 0.4982], ["C", 0.0, 0.8333, 0.4982], ["C", 0.0, 0.3333, 0.4982], ["Si", 0.1667, 0.6667, 0.4549], ["Si", 0.3333, 0.0, 0.4549], ["Si", 0.1667, 0.1667, 0.4549], ["Si", 0.3333, 0.5, 0.4549], ["Si", 0.5, 0.8333, 0.4549], ["Si", 0.5, 0.3333, 0.4549], ["Si", 0.6667, 0.6667, 0.4549], ["Si", 0.8333, 0.0, 0.4549], ["Si", 0.6667, 0.1667, 0.4549], ["Si", 0.8333, 0.5, 0.4549], ["Si", 0.0, 0.8333, 0.4549], ["Si", 0.0, 0.3333, 0.4549], ["C", 1.0, 0.5, 0.4406], ["C", 0.1667, 0.8333, 0.4406], ["C", 0.0, 0.0, 0.4406], ["C", 0.1667, 0.3333, 0.4406], ["C", 0.3333, 0.6667, 0.4406], ["C", 0.3333, 0.1667, 0.4406], ["C", 0.5, 0.5, 0.4406], ["C", 0.6667, 0.8333, 0.4406], ["C", 0.5, 1.0, 0.4406], ["C", 0.6667, 0.3333, 0.4406], ["C", 0.8333, 0.6667, 0.4406], ["C", 0.8333, 0.1667, 0.4406], ["Si", 1.0, 0.5, 0.3972], ["Si", 0.1667, 0.8333, 0.3972], ["Si", 0.0, 0.0, 0.3972], ["Si", 0.1667, 0.3333, 0.3972], ["Si", 0.3333, 0.6667, 0.3972], ["Si", 0.3333, 0.1667, 0.3972], ["Si", 0.5, 0.5, 0.3972], ["Si", 0.6667, 0.8333, 0.3972], ["Si", 0.5, 1.0, 0.3972], ["Si", 0.6667, 0.3333, 0.3972], ["Si", 0.8333, 0.6667, 0.3972], ["Si", 0.8333, 0.1667, 0.3972], ["C", 0.1667, 0.6667, 0.3828], ["C", 0.3333, 0.0, 0.3828], ["C", 0.1667, 0.1667, 0.3828], ["C", 0.3333, 0.5, 0.3828], ["C", 0.5, 0.8333, 0.3828], ["C", 0.5, 0.3333, 0.3828], ["C", 0.6667, 0.6667, 0.3828], ["C", 0.8333, 0.0, 0.3828], ["C", 0.6667, 0.1667, 0.3828], ["C", 0.8333, 0.5, 0.3828], ["C", 0.0, 0.8333, 0.3828], ["C", 0.0, 0.3333, 0.3828], ["H", 0.1667, 0.6667, 0.3583], ["H", 0.3333, 0.0, 0.3583], ["H", 0.1667, 0.1667, 0.3583], ["H", 0.3333, 0.5, 0.3583], ["H", 0.5, 0.8333, 0.3583], ["H", 0.5, 0.3333, 0.3583], ["H", 0.6667, 0.6667, 0.3583], ["H", 0.8333, 0.0, 0.3583], ["H", 0.6667, 0.1667, 0.3583], ["H", 0.8333, 0.5, 0.3583], ["H", 0.0, 0.8333, 0.3583], ["H", 0.0, 0.3333, 0.3583], ["Si", 0.9989, 0.5072, 0.9984], ["Si", 0.1639, 0.8336, 0.0002], ["Si", 0.0031, 0.0033, 0.9998], ["Si", 0.164, 0.3331, 0.0009], ["Si", 0.3328, 0.6645, 0.9985], ["Si", 0.3367, 0.172, 0.0021], ["Si", 0.4937, 0.4994, 0.0001], ["Si", 0.6696, 0.8339, 0.9996], ["Si", 0.5019, 0.9992, 0.9988], ["Si", 0.6651, 0.3347, 0.9992], ["Si", 0.8296, 0.6673, 0.9987], ["Si", 0.8313, 0.1674, 0.0001], ["C", 0.1682, 0.6693, 0.0134], ["C", 0.334, 0.0004, 0.0135], ["C", 0.1676, 0.1681, 0.0153], ["C", 0.3307, 0.5001, 0.0151], ["C", 0.5007, 0.8324, 0.0132], ["C", 0.5013, 0.3372, 0.0148], ["C", 0.6636, 0.6658, 0.0135], ["C", 0.8348, 0.0017, 0.0137], ["C", 0.6647, 0.1672, 0.0142], ["C", 0.8311, 0.5022, 0.0139], ["C", 0.9973, 0.8329, 0.0142], ["C", 0.9972, 0.3363, 0.0136], ["Si", 0.1669, 0.6669, 0.0572], ["Si", 0.3335, 0.9997, 0.0575], ["Si", 0.1667, 0.1668, 0.0581], ["Si", 0.3331, 0.5003, 0.0579], ["Si", 0.5001, 0.833, 0.0571], ["Si", 0.5005, 0.3344, 0.058], ["Si", 0.6661, 0.6664, 0.0574], ["Si", 0.8336, 0.0003, 0.0575], ["Si", 0.6663, 0.1668, 0.0575], ["Si", 0.833, 0.5005, 0.0572], ["Si", 0.9993, 0.8328, 0.0575], ["Si", 0.9992, 0.3341, 0.0573], ["C", 0.1667, 0.5, 0.072], ["C", 0.3333, 0.8333, 0.072], ["C", 0.1667, 1.0, 0.072], ["C", 0.3333, 0.3333, 0.072], ["C", 0.5, 0.6667, 0.072], ["C", 0.5, 0.1667, 0.072], ["C", 0.6667, 0.5, 0.072], ["C", 0.8333, 0.8333, 0.072], ["C", 0.6667, 1.0, 0.072], ["C", 0.8333, 0.3333, 0.072], ["C", 0.0, 0.6667, 0.072], ["C", 0.0, 0.1667, 0.072], ["Si", 0.1667, 0.5, 0.1154], ["Si", 0.3333, 0.8333, 0.1154], ["Si", 0.1667, 1.0, 0.1154], ["Si", 0.3333, 0.3333, 0.1154], ["Si", 0.5, 0.6667, 0.1154], ["Si", 0.5, 0.1667, 0.1154], ["Si", 0.6667, 0.5, 0.1154], ["Si", 0.8333, 0.8333, 0.1154], ["Si", 0.6667, 1.0, 0.1154], ["Si", 0.8333, 0.3333, 0.1154], ["Si", 0.0, 0.6667, 0.1154], ["Si", 0.0, 0.1667, 0.1154], ["C", 0.1667, 0.6667, 0.1299], ["C", 0.3333, 0.0, 0.1299], ["C", 0.1667, 0.1667, 0.1299], ["C", 0.3333, 0.5, 0.1299], ["C", 0.5, 0.8333, 0.1299], ["C", 0.5, 0.3333, 0.1299], ["C", 0.6667, 0.6667, 0.1299], ["C", 0.8333, 0.0, 0.1299], ["C", 0.6667, 0.1667, 0.1299], ["C", 0.8333, 0.5, 0.1299], ["C", 0.0, 0.8333, 0.1299], ["C", 0.0, 0.3333, 0.1299], ["Si", 0.1667, 0.6667, 0.1731], ["Si", 0.3333, 0.0, 0.1731], ["Si", 0.1667, 0.1667, 0.1731], ["Si", 0.3333, 0.5, 0.1731], ["Si", 0.5, 0.8333, 0.1731], ["Si", 0.5, 0.3333, 0.1731], ["Si", 0.6667, 0.6667, 0.1731], ["Si", 0.8333, 0.0, 0.1731], ["Si", 0.6667, 0.1667, 0.1731], ["Si", 0.8333, 0.5, 0.1731], ["Si", 0.0, 0.8333, 0.1731], ["Si", 0.0, 0.3333, 0.1731], ["C", 1.0, 0.5, 0.1874], ["C", 0.1667, 0.8333, 0.1874], ["C", 0.0, 0.0, 0.1874], ["C", 0.1667, 0.3333, 0.1874], ["C", 0.3333, 0.6667, 0.1874], ["C", 0.3333, 0.1667, 0.1874], ["C", 0.5, 0.5, 0.1874], ["C", 0.6667, 0.8333, 0.1874], ["C", 0.5, 1.0, 0.1874], ["C", 0.6667, 0.3333, 0.1874], ["C", 0.8333, 0.6667, 0.1874], ["C", 0.8333, 0.1667, 0.1874], ["Si", 1.0, 0.5, 0.2308], ["Si", 0.1667, 0.8333, 0.2308], ["Si", 0.0, 0.0, 0.2308], ["Si", 0.1667, 0.3333, 0.2308], ["Si", 0.3333, 0.6667, 0.2308], ["Si", 0.3333, 0.1667, 0.2308], ["Si", 0.5, 0.5, 0.2308], ["Si", 0.6667, 0.8333, 0.2308], ["Si", 0.5, 1.0, 0.2308], ["Si", 0.6667, 0.3333, 0.2308], ["Si", 0.8333, 0.6667, 0.2308], ["Si", 0.8333, 0.1667, 0.2308], ["C", 0.1667, 0.6667, 0.2453], ["C", 0.3333, 0.0, 0.2453], ["C", 0.1667, 0.1667, 0.2453], ["C", 0.3333, 0.5, 0.2453], ["C", 0.5, 0.8333, 0.2453], ["C", 0.5, 0.3333, 0.2453], ["C", 0.6667, 0.6667, 0.2453], ["C", 0.8333, 0.0, 0.2453], ["C", 0.6667, 0.1667, 0.2453], ["C", 0.8333, 0.5, 0.2453], ["C", 0.0, 0.8333, 0.2453], ["C", 0.0, 0.3333, 0.2453], ["H", 0.1667, 0.6667, 0.2698], ["H", 0.3333, 0.0, 0.2698], ["H", 0.1667, 0.1667, 0.2698], ["H", 0.3333, 0.5, 0.2698], ["H", 0.5, 0.8333, 0.2698], ["H", 0.5, 0.3333, 0.2698], ["H", 0.6667, 0.6667, 0.2698], ["H", 0.8333, 0.0, 0.2698], ["H", 0.6667, 0.1667, 0.2698], ["H", 0.8333, 0.5, 0.2698], ["H", 0.0, 0.8333, 0.2698], ["H", 0.0, 0.3333, 0.2698], ["Al", 0.9146, 0.6247, 0.8212], ["Hf", 0.2067, 0.9841, 0.8173], ["O", 0.6865, 0.8385, 0.9613], ["Hf", 0.9821, 0.3851, 0.8134], ["O", 0.367, 0.3745, 0.7798], ["Hf", 0.2773, 0.4784, 0.9327], ["O", 0.9937, 0.4995, 0.6658], ["O", 0.3432, 0.0526, 0.858], ["Hf", 0.3553, 0.5035, 0.6942], ["Hf", 0.5857, 0.5368, 0.8051], ["O", 0.3972, 0.1562, 0.7399], ["N", 0.9148, 0.2526, 0.7166], ["O", 0.0473, 0.7893, 0.8008], ["O", 0.6331, 0.1732, 0.7076], ["O", 0.7867, 0.9094, 0.776], ["O", 0.4165, 0.1807, 0.8033], ["Al", 0.7045, 0.4926, 0.8793], ["O", 0.8344, 0.1956, 0.6627], ["O", 0.4893, 0.6866, 0.7158], ["O", 0.1595, 0.3841, 0.7971], ["Al", 0.622, 0.1538, 0.8826], ["O", 0.6295, 0.5497, 0.9104], ["O", 0.0682, 0.9462, 0.8544], ["O", 0.0865, 0.4206, 0.9107], ["Hf", 0.9978, 0.6826, 0.9291], ["O", 0.0772, 0.8444, 0.7402], ["O", 0.1551, 0.8471, 0.9617], ["O", 0.243, 0.0278, 0.9117], ["O", 0.5735, 0.2865, 0.8932], ["N", 0.1598, 0.7419, 0.8971], ["Al", 0.769, 0.9543, 0.814], ["O", 0.1225, 0.6053, 0.72], ["Hf", 0.1679, 0.5884, 0.8723], ["Hf", 0.5266, 0.76, 0.8662], ["Al", 0.4573, 0.3377, 0.75], ["N", 0.9912, 0.5264, 0.9598], ["N", 0.6571, 0.3316, 0.9597], ["O", 0.7698, 0.8742, 0.849], ["O", 0.5101, 0.6255, 0.8352], ["O", 0.4853, 0.4307, 0.7164], ["Al", 0.7708, 0.3887, 0.7656], ["O", 0.8178, 0.1614, 0.9619], ["O", 0.1685, 0.8198, 0.6668], ["O", 0.9898, 0.0439, 0.6673], ["O", 0.0594, 0.5878, 0.8328], ["Hf", 0.2168, 0.7822, 0.7502], ["O", 0.3395, 0.1742, 0.9637], ["Al", 0.0517, 0.4221, 0.7341], ["O", 0.6508, 0.9371, 0.7256], ["Hf", 0.7013, 0.5552, 0.7011], ["O", 0.5837, 0.4215, 0.8444], ["O", 0.3662, 0.8879, 0.7188], ["O", 0.1068, 0.0653, 0.7902], ["O", 0.8224, 0.6643, 0.6662], ["Hf", 0.5057, 0.3509, 0.9332], ["O", 0.824, 0.6781, 0.9607], ["O", 0.3184, 0.3218, 0.9099], ["Al", 0.6692, 0.1227, 0.8099], ["Hf", 0.4251, 0.0784, 0.697], ["Al", 0.3885, 0.8055, 0.807], ["O", 0.2674, 0.2349, 0.8391], ["O", 0.6839, 0.36, 0.6657], ["Hf", 0.1971, 0.1462, 0.8809], ["O", 0.492, 0.9772, 0.6655], ["O", 0.0265, 0.0128, 0.9627], ["N", 0.6597, 0.1735, 0.7702], ["N", 0.3274, 0.6641, 0.6691], ["O", 0.1591, 0.3374, 0.668], ["O", 0.8164, 0.4367, 0.8076], ["O", 0.895, 0.7968, 0.9087], ["O", 0.7918, 0.6722, 0.7975], ["O", 0.7642, 0.7201, 0.7333], ["Al", 0.9792, 0.1902, 0.683], ["O", 0.3481, 0.1603, 0.6664], ["Al", 0.7268, 0.1205, 0.7343], ["O", 0.5843, 0.9249, 0.8148], ["O", 0.0138, 0.1224, 0.8915], ["Al", 0.308, 0.9252, 0.8901], ["Al", 0.3188, 0.5186, 0.7712], ["O", 0.4975, 0.9718, 0.8955], ["Al", 0.6341, 0.7779, 0.7449], ["N", 0.3334, 0.9229, 0.788], ["Al", 0.4598, 0.1011, 0.7723], ["Al", 0.5164, 0.8367, 0.6907], ["Al", 0.9672, 0.2546, 0.8897], ["Al", 0.8925, 0.8299, 0.8685], ["O", 0.2288, 0.4379, 0.735], ["O", 0.8379, 0.647, 0.8562], ["O", 0.7917, 0.4483, 0.7213], ["Hf", 0.9292, 0.8353, 0.7682], ["O", 0.649, 0.8388, 0.6654], ["O", 0.0307, 0.3604, 0.8566], ["O", 0.1645, 0.3326, 0.964], ["O", 0.9617, 0.4286, 0.7668], ["O", 0.6465, 0.8196, 0.9065], ["Hf", 0.6579, 0.9881, 0.9327], ["Al", 0.4775, 0.2319, 0.8412], ["Al", 0.211, 0.2516, 0.802], ["O", 0.8458, 0.1506, 0.8155], ["O", 0.5194, 0.6423, 0.7733], ["Al", 0.154, 0.6578, 0.681], ["O", 0.5139, 0.9897, 0.9612], ["N", 0.7783, 0.1774, 0.9034], ["Hf", 0.8338, 0.3498, 0.9376], ["O", 0.2881, 0.665, 0.7794], ["O", 0.622, 0.4213, 0.7691], ["O", 0.3306, 0.6463, 0.9612], ["O", 0.4765, 0.489, 0.9618], ["O", 0.5122, 0.5144, 0.6648], ["Al", 0.8011, 0.3223, 0.6901], ["O", 0.3573, 0.6084, 0.8915], ["Al", 0.1828, 0.02, 0.9491], ["O", 0.8515, 0.4962, 0.9043], ["O", 0.6186, 0.1799, 0.8428], ["O", 0.3463, 0.7601, 0.8465], ["Al", 0.7284, 0.7302, 0.9309]]}, "structure_after_r2scan": {"lattice_angstrom": [[9.228, 5.328, 0.0], [-9.228, 5.328, 0.0], [0.0, 0.0, 43.634]], "sites_fractional": [["Si", 0.997, 0.4977, 0.6272], ["Si", 0.1661, 0.8319, 0.6295], ["Si", 0.9976, 0.0062, 0.6306], ["Si", 0.1673, 0.3337, 0.6282], ["Si", 0.3344, 0.666, 0.629], ["Si", 0.3361, 0.165, 0.629], ["Si", 0.5049, 0.503, 0.627], ["Si", 0.664, 0.8341, 0.6289], ["Si", 0.4983, 0.9939, 0.627], ["Si", 0.6684, 0.3379, 0.6281], ["Si", 0.8331, 0.6683, 0.6288], ["Si", 0.8298, 0.1684, 0.6253], ["C", 0.1657, 0.6651, 0.6141], ["C", 0.3323, 0.9978, 0.6141], ["C", 0.1688, 0.1675, 0.6151], ["C", 0.3341, 0.4994, 0.6144], ["C", 0.4982, 0.8304, 0.6128], ["C", 0.5006, 0.3336, 0.6141], ["C", 0.6689, 0.6698, 0.6136], ["C", 0.8313, 0.0007, 0.6138], ["C", 0.6625, 0.1671, 0.6136], ["C", 0.8339, 0.502, 0.6133], ["C", 0.0006, 0.8377, 0.6162], ["C", 0.0013, 0.3338, 0.613], ["Si", 0.1667, 0.6665, 0.5707], ["Si", 0.3327, 0.9992, 0.5707], ["Si", 0.1671, 0.1666, 0.5711], ["Si", 0.3332, 0.4997, 0.5706], ["Si", 0.4993, 0.8323, 0.5702], ["Si", 0.5001, 0.3331, 0.5705], ["Si", 0.6673, 0.6676, 0.5705], ["Si", 0.8329, 0.9994, 0.5706], ["Si", 0.6653, 0.1666, 0.5702], ["Si", 0.8334, 0.5005, 0.5703], ["Si", 0.0001, 0.8345, 0.5715], ["Si", 0.0009, 0.3337, 0.57], ["C", 0.1667, 0.5, 0.556], ["C", 0.3333, 0.8333, 0.556], ["C", 0.1667, 1.0, 0.556], ["C", 0.3333, 0.3333, 0.556], ["C", 0.5, 0.6667, 0.556], ["C", 0.5, 0.1667, 0.556], ["C", 0.6667, 0.5, 0.556], ["C", 0.8333, 0.8333, 0.556], ["C", 0.6667, 1.0, 0.556], ["C", 0.8333, 0.3333, 0.556], ["C", 0.0, 0.6667, 0.556], ["C", 0.0, 0.1667, 0.556], ["Si", 0.1667, 0.5, 0.5126], ["Si", 0.3333, 0.8333, 0.5126], ["Si", 0.1667, 1.0, 0.5126], ["Si", 0.3333, 0.3333, 0.5126], ["Si", 0.5, 0.6667, 0.5126], ["Si", 0.5, 0.1667, 0.5126], ["Si", 0.6667, 0.5, 0.5126], ["Si", 0.8333, 0.8333, 0.5126], ["Si", 0.6667, 1.0, 0.5126], ["Si", 0.8333, 0.3333, 0.5126], ["Si", 0.0, 0.6667, 0.5126], ["Si", 0.0, 0.1667, 0.5126], ["C", 0.1667, 0.6667, 0.4982], ["C", 0.3333, 0.0, 0.4982], ["C", 0.1667, 0.1667, 0.4982], ["C", 0.3333, 0.5, 0.4982], ["C", 0.5, 0.8333, 0.4982], ["C", 0.5, 0.3333, 0.4982], ["C", 0.6667, 0.6667, 0.4982], ["C", 0.8333, 0.0, 0.4982], ["C", 0.6667, 0.1667, 0.4982], ["C", 0.8333, 0.5, 0.4982], ["C", 0.0, 0.8333, 0.4982], ["C", 0.0, 0.3333, 0.4982], ["Si", 0.1667, 0.6667, 0.4549], ["Si", 0.3333, 0.0, 0.4549], ["Si", 0.1667, 0.1667, 0.4549], ["Si", 0.3333, 0.5, 0.4549], ["Si", 0.5, 0.8333, 0.4549], ["Si", 0.5, 0.3333, 0.4549], ["Si", 0.6667, 0.6667, 0.4549], ["Si", 0.8333, 0.0, 0.4549], ["Si", 0.6667, 0.1667, 0.4549], ["Si", 0.8333, 0.5, 0.4549], ["Si", 0.0, 0.8333, 0.4549], ["Si", 0.0, 0.3333, 0.4549], ["C", 1.0, 0.5, 0.4406], ["C", 0.1667, 0.8333, 0.4406], ["C", 0.0, 0.0, 0.4406], ["C", 0.1667, 0.3333, 0.4406], ["C", 0.3333, 0.6667, 0.4406], ["C", 0.3333, 0.1667, 0.4406], ["C", 0.5, 0.5, 0.4406], ["C", 0.6667, 0.8333, 0.4406], ["C", 0.5, 1.0, 0.4406], ["C", 0.6667, 0.3333, 0.4406], ["C", 0.8333, 0.6667, 0.4406], ["C", 0.8333, 0.1667, 0.4406], ["Si", 1.0, 0.5, 0.3972], ["Si", 0.1667, 0.8333, 0.3972], ["Si", 0.0, 0.0, 0.3972], ["Si", 0.1667, 0.3333, 0.3972], ["Si", 0.3333, 0.6667, 0.3972], ["Si", 0.3333, 0.1667, 0.3972], ["Si", 0.5, 0.5, 0.3972], ["Si", 0.6667, 0.8333, 0.3972], ["Si", 0.5, 1.0, 0.3972], ["Si", 0.6667, 0.3333, 0.3972], ["Si", 0.8333, 0.6667, 0.3972], ["Si", 0.8333, 0.1667, 0.3972], ["C", 0.1667, 0.6667, 0.3828], ["C", 0.3333, 0.0, 0.3828], ["C", 0.1667, 0.1667, 0.3828], ["C", 0.3333, 0.5, 0.3828], ["C", 0.5, 0.8333, 0.3828], ["C", 0.5, 0.3333, 0.3828], ["C", 0.6667, 0.6667, 0.3828], ["C", 0.8333, 0.0, 0.3828], ["C", 0.6667, 0.1667, 0.3828], ["C", 0.8333, 0.5, 0.3828], ["C", 0.0, 0.8333, 0.3828], ["C", 0.0, 0.3333, 0.3828], ["H", 0.1667, 0.6667, 0.3583], ["H", 0.3333, 0.0, 0.3583], ["H", 0.1667, 0.1667, 0.3583], ["H", 0.3333, 0.5, 0.3583], ["H", 0.5, 0.8333, 0.3583], ["H", 0.5, 0.3333, 0.3583], ["H", 0.6667, 0.6667, 0.3583], ["H", 0.8333, 0.0, 0.3583], ["H", 0.6667, 0.1667, 0.3583], ["H", 0.8333, 0.5, 0.3583], ["H", 0.0, 0.8333, 0.3583], ["H", 0.0, 0.3333, 0.3583], ["Si", 0.9995, 0.5045, 0.9986], ["Si", 0.1644, 0.8316, 0.0004], ["Si", 0.0037, 0.0013, 0.9999], ["Si", 0.1645, 0.3309, 0.0009], ["Si", 0.3334, 0.6625, 0.9986], ["Si", 0.3369, 0.1697, 0.002], ["Si", 0.4947, 0.4974, 0.0001], ["Si", 0.6701, 0.8317, 0.9998], ["Si", 0.5025, 0.9969, 0.9989], ["Si", 0.6661, 0.3325, 0.9994], ["Si", 0.8308, 0.6656, 0.9989], ["Si", 0.8314, 0.1647, 0.0005], ["C", 0.1689, 0.6677, 0.0134], ["C", 0.3345, 0.9987, 0.0134], ["C", 0.1681, 0.1665, 0.0153], ["C", 0.3314, 0.4982, 0.015], ["C", 0.5011, 0.8302, 0.0133], ["C", 0.5015, 0.3351, 0.0147], ["C", 0.6643, 0.6638, 0.0136], ["C", 0.8353, 0.9997, 0.0138], ["C", 0.6652, 0.1651, 0.0144], ["C", 0.832, 0.5007, 0.014], ["C", 0.9979, 0.8313, 0.0143], ["C", 0.9978, 0.334, 0.0136], ["Si", 0.167, 0.6667, 0.0572], ["Si", 0.3337, 0.9994, 0.0574], ["Si", 0.1668, 0.1666, 0.0581], ["Si", 0.3332, 0.4999, 0.0578], ["Si", 0.5001, 0.8325, 0.0571], ["Si", 0.5005, 0.334, 0.0579], ["Si", 0.666, 0.6658, 0.0574], ["Si", 0.8338, 1.0, 0.0575], ["Si", 0.6663, 0.1664, 0.0575], ["Si", 0.833, 0.5002, 0.0572], ["Si", 0.9993, 0.8325, 0.0575], ["Si", 0.9992, 0.3337, 0.0573], ["C", 0.1667, 0.5, 0.072], ["C", 0.3333, 0.8333, 0.072], ["C", 0.1667, 1.0, 0.072], ["C", 0.3333, 0.3333, 0.072], ["C", 0.5, 0.6667, 0.072], ["C", 0.5, 0.1667, 0.072], ["C", 0.6667, 0.5, 0.072], ["C", 0.8333, 0.8333, 0.072], ["C", 0.6667, 1.0, 0.072], ["C", 0.8333, 0.3333, 0.072], ["C", 0.0, 0.6667, 0.072], ["C", 0.0, 0.1667, 0.072], ["Si", 0.1667, 0.5, 0.1154], ["Si", 0.3333, 0.8333, 0.1154], ["Si", 0.1667, 1.0, 0.1154], ["Si", 0.3333, 0.3333, 0.1154], ["Si", 0.5, 0.6667, 0.1154], ["Si", 0.5, 0.1667, 0.1154], ["Si", 0.6667, 0.5, 0.1154], ["Si", 0.8333, 0.8333, 0.1154], ["Si", 0.6667, 1.0, 0.1154], ["Si", 0.8333, 0.3333, 0.1154], ["Si", 0.0, 0.6667, 0.1154], ["Si", 0.0, 0.1667, 0.1154], ["C", 0.1667, 0.6667, 0.1299], ["C", 0.3333, 0.0, 0.1299], ["C", 0.1667, 0.1667, 0.1299], ["C", 0.3333, 0.5, 0.1299], ["C", 0.5, 0.8333, 0.1299], ["C", 0.5, 0.3333, 0.1299], ["C", 0.6667, 0.6667, 0.1299], ["C", 0.8333, 0.0, 0.1299], ["C", 0.6667, 0.1667, 0.1299], ["C", 0.8333, 0.5, 0.1299], ["C", 0.0, 0.8333, 0.1299], ["C", 0.0, 0.3333, 0.1299], ["Si", 0.1667, 0.6667, 0.1731], ["Si", 0.3333, 0.0, 0.1731], ["Si", 0.1667, 0.1667, 0.1731], ["Si", 0.3333, 0.5, 0.1731], ["Si", 0.5, 0.8333, 0.1731], ["Si", 0.5, 0.3333, 0.1731], ["Si", 0.6667, 0.6667, 0.1731], ["Si", 0.8333, 0.0, 0.1731], ["Si", 0.6667, 0.1667, 0.1731], ["Si", 0.8333, 0.5, 0.1731], ["Si", 0.0, 0.8333, 0.1731], ["Si", 0.0, 0.3333, 0.1731], ["C", 1.0, 0.5, 0.1874], ["C", 0.1667, 0.8333, 0.1874], ["C", 0.0, 0.0, 0.1874], ["C", 0.1667, 0.3333, 0.1874], ["C", 0.3333, 0.6667, 0.1874], ["C", 0.3333, 0.1667, 0.1874], ["C", 0.5, 0.5, 0.1874], ["C", 0.6667, 0.8333, 0.1874], ["C", 0.5, 1.0, 0.1874], ["C", 0.6667, 0.3333, 0.1874], ["C", 0.8333, 0.6667, 0.1874], ["C", 0.8333, 0.1667, 0.1874], ["Si", 1.0, 0.5, 0.2308], ["Si", 0.1667, 0.8333, 0.2308], ["Si", 0.0, 0.0, 0.2308], ["Si", 0.1667, 0.3333, 0.2308], ["Si", 0.3333, 0.6667, 0.2308], ["Si", 0.3333, 0.1667, 0.2308], ["Si", 0.5, 0.5, 0.2308], ["Si", 0.6667, 0.8333, 0.2308], ["Si", 0.5, 1.0, 0.2308], ["Si", 0.6667, 0.3333, 0.2308], ["Si", 0.8333, 0.6667, 0.2308], ["Si", 0.8333, 0.1667, 0.2308], ["C", 0.1667, 0.6667, 0.2453], ["C", 0.3333, 0.0, 0.2453], ["C", 0.1667, 0.1667, 0.2453], ["C", 0.3333, 0.5, 0.2453], ["C", 0.5, 0.8333, 0.2453], ["C", 0.5, 0.3333, 0.2453], ["C", 0.6667, 0.6667, 0.2453], ["C", 0.8333, 0.0, 0.2453], ["C", 0.6667, 0.1667, 0.2453], ["C", 0.8333, 0.5, 0.2453], ["C", 0.0, 0.8333, 0.2453], ["C", 0.0, 0.3333, 0.2453], ["H", 0.1667, 0.6667, 0.2698], ["H", 0.3333, 0.0, 0.2698], ["H", 0.1667, 0.1667, 0.2698], ["H", 0.3333, 0.5, 0.2698], ["H", 0.5, 0.8333, 0.2698], ["H", 0.5, 0.3333, 0.2698], ["H", 0.6667, 0.6667, 0.2698], ["H", 0.8333, 0.0, 0.2698], ["H", 0.6667, 0.1667, 0.2698], ["H", 0.8333, 0.5, 0.2698], ["H", 0.0, 0.8333, 0.2698], ["H", 0.0, 0.3333, 0.2698], ["Al", 0.9194, 0.6129, 0.8215], ["Hf", 0.2132, 0.9742, 0.8174], ["O", 0.6881, 0.8344, 0.9615], ["Hf", 0.989, 0.3755, 0.8136], ["O", 0.3733, 0.3639, 0.7795], ["Hf", 0.2841, 0.4751, 0.9332], ["O", 0.9957, 0.4955, 0.6656], ["O", 0.35, 0.0458, 0.8586], ["Hf", 0.3578, 0.4959, 0.6937], ["Hf", 0.5903, 0.5239, 0.8049], ["O", 0.4014, 0.1449, 0.74], ["N", 0.9185, 0.2433, 0.7167], ["O", 0.0522, 0.7793, 0.8019], ["O", 0.6369, 0.1633, 0.7076], ["O", 0.7958, 0.898, 0.7763], ["O", 0.4231, 0.1688, 0.8034], ["Al", 0.7105, 0.4864, 0.8795], ["O", 0.8372, 0.1925, 0.6626], ["O", 0.4924, 0.6769, 0.7158], ["O", 0.1665, 0.375, 0.7968], ["Al", 0.6284, 0.147, 0.8829], ["O", 0.635, 0.5454, 0.9102], ["O", 0.0761, 0.9394, 0.8547], ["O", 0.0924, 0.416, 0.9108], ["Hf", 0.0033, 0.6785, 0.9293], ["O", 0.0846, 0.8309, 0.7408], ["O", 0.1559, 0.8436, 0.9618], ["O", 0.2452, 0.021, 0.9119], ["O", 0.582, 0.2807, 0.8942], ["N", 0.1662, 0.7343, 0.8974], ["Al", 0.7775, 0.945, 0.8141], ["O", 0.1286, 0.5957, 0.7197], ["Hf", 0.1746, 0.5803, 0.8726], ["Hf", 0.5331, 0.7495, 0.8663], ["Al", 0.4626, 0.3272, 0.7494], ["N", 0.9925, 0.52, 0.9597], ["N", 0.6606, 0.3291, 0.9599], ["O", 0.778, 0.8662, 0.8492], ["O", 0.5222, 0.6165, 0.8357], ["O", 0.4879, 0.4211, 0.7162], ["Al", 0.7768, 0.3782, 0.7659], ["O", 0.818, 0.158, 0.9623], ["O", 0.1715, 0.8152, 0.6669], ["O", 0.9916, 0.0382, 0.6673], ["O", 0.0638, 0.577, 0.8333], ["Hf", 0.2275, 0.7726, 0.7497], ["O", 0.3401, 0.1704, 0.9636], ["Al", 0.0568, 0.4129, 0.734], ["O", 0.6548, 0.9266, 0.7264], ["Hf", 0.7034, 0.5439, 0.7003], ["O", 0.5917, 0.4105, 0.8444], ["O", 0.3751, 0.8781, 0.7176], ["O", 0.1149, 0.0556, 0.7902], ["O", 0.8243, 0.659, 0.6662], ["Hf", 0.5091, 0.3458, 0.9333], ["O", 0.8266, 0.6748, 0.9608], ["O", 0.3231, 0.3158, 0.91], ["Al", 0.6764, 0.1126, 0.8101], ["Hf", 0.429, 0.0718, 0.6964], ["Al", 0.3969, 0.7951, 0.8066], ["O", 0.2751, 0.2272, 0.8387], ["O", 0.6842, 0.3531, 0.666], ["Hf", 0.2044, 0.1414, 0.8806], ["O", 0.4942, 0.9743, 0.6649], ["O", 0.0273, 0.0089, 0.9628], ["N", 0.667, 0.1641, 0.7702], ["N", 0.3308, 0.6596, 0.6691], ["O", 0.1603, 0.3336, 0.6678], ["O", 0.8227, 0.4244, 0.8079], ["O", 0.9014, 0.7917, 0.9087], ["O", 0.7967, 0.6553, 0.7968], ["O", 0.7685, 0.7083, 0.7331], ["Al", 0.981, 0.1839, 0.6827], ["O", 0.3514, 0.1558, 0.6665], ["Al", 0.7315, 0.1105, 0.7342], ["O", 0.5923, 0.9145, 0.8145], ["O", 0.0218, 0.1158, 0.8919], ["Al", 0.3132, 0.9199, 0.8913], ["Al", 0.3246, 0.5075, 0.7709], ["O", 0.5019, 0.9673, 0.8967], ["Al", 0.6396, 0.7665, 0.7445], ["N", 0.3413, 0.9121, 0.7874], ["Al", 0.4669, 0.0916, 0.7721], ["Al", 0.5139, 0.8274, 0.6911], ["Al", 0.9749, 0.2482, 0.8902], ["Al", 0.9006, 0.8226, 0.8684], ["O", 0.2335, 0.428, 0.7347], ["O", 0.8443, 0.6396, 0.8562], ["O", 0.7964, 0.4394, 0.7211], ["Hf", 0.9344, 0.8216, 0.7683], ["O", 0.6486, 0.8351, 0.6655], ["O", 0.0413, 0.3508, 0.8566], ["O", 0.1658, 0.3292, 0.9639], ["O", 0.9684, 0.4212, 0.7668], ["O", 0.6538, 0.8158, 0.9067], ["Hf", 0.6596, 0.9824, 0.9332], ["Al", 0.4847, 0.2213, 0.8411], ["Al", 0.217, 0.2418, 0.8017], ["O", 0.8532, 0.1411, 0.8153], ["O", 0.5258, 0.6317, 0.7732], ["Al", 0.1565, 0.652, 0.6808], ["O", 0.5159, 0.9868, 0.9614], ["N", 0.7856, 0.1714, 0.9034], ["Hf", 0.8355, 0.3443, 0.9376], ["O", 0.2956, 0.6545, 0.779], ["O", 0.6263, 0.4076, 0.7688], ["O", 0.3327, 0.6432, 0.9613], ["O", 0.4792, 0.4859, 0.9616], ["O", 0.5132, 0.5076, 0.6647], ["Al", 0.8029, 0.3143, 0.6901], ["O", 0.3648, 0.6004, 0.8917], ["Al", 0.1828, 0.0164, 0.9489], ["O", 0.8578, 0.4917, 0.9043], ["O", 0.625, 0.1687, 0.8431], ["O", 0.3535, 0.7468, 0.8458], ["Al", 0.7339, 0.7263, 0.9308]]}, "definitions": "The barrier for holes is the channel's valence edge less the insulator's, and that for electrons is the insulator's conduction edge less the channel's. By our own rule, the glass's valence edge passes over one filled level for every 20 anions, which in oxides usually puts it 0.2 to 0.7 eV under the highest, and with nitrogen can put it further. Its conduction edge passes over up to as many empty levels that are spread over fewer than ten atoms.", "run_times": ["r²SCAN and HSE06 on the channel's crystal (8 atoms): 8 s on 16 vCPUs (Intel Xeon).", "melt, quench and vibrations of the glass with PET-MAD, 6 runs (118 atoms): 2,426 to 2,753 s each on 4 vCPUs (AMD EPYC).", "r²SCAN relaxation of the glass in the DFT code, 6 runs (118 atoms): 127 to 663 s each on 16 vCPUs (AMD EPYC, Intel Xeon).", "levels of the glass in the DFT code, once with HSE06 and twice with dielectric-dependent PBE0, 6 runs (118 atoms): 351 to 636 s each on 16 vCPUs (AMD EPYC, Intel Xeon).", "melt and quench of the insulator on the channel with PET-MAD, 10 runs (284 atoms): 878 to 2,027 s each on 16 vCPUs (AMD EPYC, Intel Xeon).", "r²SCAN relaxation of the stack in the DFT code, 10 runs (380 atoms): 196 to 618 s each on 16 vCPUs (AMD EPYC, Intel Xeon)."]}